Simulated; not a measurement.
{"conductor": "RuAl (CsCl type)", "boundary": "Σ3 (111)[1-10] symmetric tilt boundary", "disorientation_deg": 60.0, "guest": "F as an interstitial", "series": ["The resistance that guests add to the Σ3 (111)[1-10] symmetric tilt boundary of RuAl (CsCl type)", "The resistance that F adds to conductors' grain boundaries"], "method": "Landauer transmission at zero bias between two semi-infinite perfect crystals, from plane-wave PAW DFT in our DFT code, in r²SCAN, PBEsol and LAK (the meta-GGA of Lebeda, Aschebrock and Kümmel), all on one structure. The junction's potential comes from a slab of 56 atoms, with about 15 Å or more of each crystal, k-points that span 38 Å or more, a Gaussian smearing of 0.1 eV and no search for lower electronic states. Each crystal's potential comes from a bulk run of its own. The plane waves fade out smoothly around 570 eV in r²SCAN, 510 eV in PBEsol and 570 eV in LAK. The conductance per area, G, is averaged over the electrons' energies at 300 K, with the atoms at rest, and is summed over 1,389 inequivalent k-points in r²SCAN, which the program refined. With G₁ and G₂ the perfect crystals' ballistic conductances, the specific resistance is 1/G − (1/G₁ + 1/G₂)/2, a formula that takes the arriving electrons' directions to be randomised. 1 fΩ m² is 10⁻¹⁵ Ω m². Those sizes and methods are of the cell with 6.49 guests per nm². The clean boundary has the same cutoffs, in its own repeat.", "structure_found_by": "The clean boundary is flat, ordered and at 0 K. 1,140 trials on interatomic potentials, ranked by the learned potential PET-MAD, proposed its forms, at the crystal's own composition. r²SCAN relaxed the best in a periodic bicrystal, whose boundaries are about 12 Å apart, and this is the lowest that ended soundly, or the simplest that ties with it. It was then set between two perfect crystals at r²SCAN's lattice, which were held at the offset of that bicrystal's grains, and r²SCAN relaxed the 19 Å between them again, in a slab with about 7 Å or more of each. At 1.62 guests per nm², a learned potential proposed the guest's sites, r²SCAN relaxed 2 of them, and the lowest sound one was taken. Each denser cell starts from that site in a smaller repeat, with no new search, so it needn't be the lowest form at its coverage, and whether it would form wasn't calculated. Every cell was relaxed as a bicrystal with guests at one of its two boundaries, whose grains could part and slide, and then between perfect crystals as the clean one was. The guests are an ordered array, and not a random one. The dilute guest had no moment over 0.1 μB, so no cell has spin.", "tests": "On 15 ordered grain boundaries in 11 conductors, 25 Å of each crystal in the slab changed the resistance by at most 0.5%. Relaxing a region about 10 Å thicker around each of those boundaries changed its resistance by at most 2%. As a second code, SIESTA with TBtrans repeated 200 of our smaller ordered boundaries in PBEsol, on the same structures and by the same formula. Of those, 95 had a guest, and 183 were drawn at random. It gave no result on 2 more. Our DFT code's whole resistance differed from SIESTA's by a median 1.3%, and by at most 20%. In seven null tests, in which the guest was the host's own atom in a shaken supercell, the resistance came within 1.5% of the clean boundary's, and our margin for a real change is twice that. Without the refined run, what the guests add in the main method moved by a median 0.2% of the clean boundary's resistance, and by at most 3%, in 51 cells of 19 cases. A null test at copper's coherent twin was then 3.6% off, so without that run the margin is 7% at a boundary that reflects under a tenth.", "lab_check": "We found no usable measurement of what a known amount of an impurity adds to a boundary's resistance. On elemental metals' clean boundaries this method missed its lab check, as in earlier studies, since real polycrystals resisted up to several times as much.", "the_dilute_site": {"about": "In r²SCAN, PBEsol and RPBE, on r²SCAN's structures, scaled to each method's lattice, at a fixed length and at 0 K. A negative energy favours the boundary over the guest's lowest such site in the bulk. In 20 tests, twice the area moved such an energy by about 0.04 eV on average (3 to 6% of the mean size), and by 0.2 eV at most. The lab check above isn't of these energies.", "sort": "an added atom", "distance_from_the_boundary's_plane_A": 0.0, "segregation_energy_eV": {"r²SCAN": -2.42, "PBEsol": -2.63, "RPBE": -2.44}}, "by_coverage": [{"guests_per_nm2": 1.62, "guests'_spacing_along_their_rows_and_between_those_A": [8.4, 7.3], "doubts": ["Some of these results are doubtful; see the notes after them."], "results": {"r²SCAN": {"specific_resistance_fOhm_m2": 1.29, "conductance_per_fOhm_m2": 0.4988, "perfect_crystal's_ballistic_conductance_per_fOhm_m2": 1.39, "percent_of_channels_reflected": 64.1, "program's_estimate_of_the_k_sum's_error_in_the_conductance_percent": 0.7}, "PBEsol": {"specific_resistance_fOhm_m2": 1.29, "conductance_per_fOhm_m2": 0.4979, "perfect_crystal's_ballistic_conductance_per_fOhm_m2": 1.38, "percent_of_channels_reflected": 64.0, "program's_estimate_of_the_k_sum's_error_in_the_conductance_percent": 0.8}, "LAK": {"specific_resistance_fOhm_m2": 1.3, "conductance_per_fOhm_m2": 0.4935, "perfect_crystal's_ballistic_conductance_per_fOhm_m2": 1.38, "percent_of_channels_reflected": 64.4, "program's_estimate_of_the_k_sum's_error_in_the_conductance_percent": 0.7}}, "clean_boundary's_specific_resistance_fOhm_m2": {"r²SCAN": 1.5, "PBEsol": 1.5, "LAK": 1.53}, "added_resistance_fOhm_m2": {"r²SCAN": -0.22, "PBEsol": -0.21, "LAK": -0.22}, "added_as_percent_of_the_clean": {"r²SCAN": -15, "PBEsol": -14, "LAK": -15}, "agreement": "All 3 methods with a value have it lower the resistance, by 14% to 15%.", "in_r²SCAN": {"guest's_neighbours_within_1.25_times_its_shortest_bonds_A": {"Al": [1.99, 2.0]}, "widening_over_the_clean_boundary_A": 0.03, "grains'_slide_from_the_start_A": 0.0, "largest_change_in_a_distance_under_3.5_A_from_the_start_A": 0.01, "guest's_Bader_charge_e": -0.97}, "notes_on_the_results": {"doubts": ["In r²SCAN and PBEsol and LAK this cell or the clean one lacks the second, refined self-consistent run, so their difference is less sure."]}}, {"guests_per_nm2": 3.24, "guests'_spacing_along_their_rows_and_between_those_A": [4.2, 7.3], "doubts": ["Some of these results are doubtful; see the notes after them."], "results": {"r²SCAN": {"specific_resistance_fOhm_m2": 1.33, "conductance_per_fOhm_m2": 0.4886, "perfect_crystal's_ballistic_conductance_per_fOhm_m2": 1.39, "percent_of_channels_reflected": 64.8, "program's_estimate_of_the_k_sum's_error_in_the_conductance_percent": 0.7}, "PBEsol": {"specific_resistance_fOhm_m2": 1.29, "conductance_per_fOhm_m2": 0.4967, "perfect_crystal's_ballistic_conductance_per_fOhm_m2": 1.39, "percent_of_channels_reflected": 64.2, "program's_estimate_of_the_k_sum's_error_in_the_conductance_percent": 0.7}, "LAK": {"specific_resistance_fOhm_m2": 1.4, "conductance_per_fOhm_m2": 0.4706, "perfect_crystal's_ballistic_conductance_per_fOhm_m2": 1.39, "percent_of_channels_reflected": 66.1, "program's_estimate_of_the_k_sum's_error_in_the_conductance_percent": 0.7}}, "clean_boundary's_specific_resistance_fOhm_m2": {"r²SCAN": 1.5, "PBEsol": 1.5, "LAK": 1.53}, "added_resistance_fOhm_m2": {"r²SCAN": -0.18, "PBEsol": -0.21, "LAK": -0.12}, "added_as_percent_of_the_clean": {"r²SCAN": -12, "PBEsol": -14, "LAK": -8}, "agreement": "All 3 methods with a value have it lower the resistance, by 8% to 14%.", "in_r²SCAN": {"guest's_neighbours_within_1.25_times_its_shortest_bonds_A": {"Al": [2.04, 2.04, 2.31]}, "widening_over_the_clean_boundary_A": 0.07, "grains'_slide_from_the_start_A": 0.0, "largest_change_in_a_distance_under_3.5_A_from_the_start_A": 0.22, "guest's_Bader_charge_e": -0.96}, "notes_on_the_results": {"doubts": ["In r²SCAN and PBEsol and LAK this cell or the clean one lacks the second, refined self-consistent run, so their difference is less sure."]}}, {"guests_per_nm2": 6.49, "guests'_spacing_along_their_rows_and_between_those_A": [4.2, 3.7], "doubts": ["Some of these results are doubtful; see the notes after them."], "results": {"r²SCAN": {"specific_resistance_fOhm_m2": 1.65, "conductance_per_fOhm_m2": 0.4211, "perfect_crystal's_ballistic_conductance_per_fOhm_m2": 1.39, "percent_of_channels_reflected": 69.7, "program's_estimate_of_the_k_sum's_error_in_the_conductance_percent": 0.8}, "PBEsol": {"specific_resistance_fOhm_m2": 1.5, "conductance_per_fOhm_m2": 0.4502, "perfect_crystal's_ballistic_conductance_per_fOhm_m2": 1.39, "percent_of_channels_reflected": 67.5, "program's_estimate_of_the_k_sum's_error_in_the_conductance_percent": 0.7}, "LAK": {"specific_resistance_fOhm_m2": 1.9, "conductance_per_fOhm_m2": 0.3819, "perfect_crystal's_ballistic_conductance_per_fOhm_m2": 1.39, "percent_of_channels_reflected": 72.5, "program's_estimate_of_the_k_sum's_error_in_the_conductance_percent": 0.7}}, "clean_boundary's_specific_resistance_fOhm_m2": {"r²SCAN": 1.5, "PBEsol": 1.5, "LAK": 1.53}, "added_resistance_fOhm_m2": {"r²SCAN": 0.15, "PBEsol": 0.0, "LAK": 0.37}, "added_as_percent_of_the_clean": {"r²SCAN": 10, "PBEsol": 0, "LAK": 24}, "agreement": "The change is within our margin of 3% in some of the methods.", "in_r²SCAN": {"guest's_neighbours_within_1.25_times_its_shortest_bonds_A": {"Al": [1.96, 2.06, 2.4], "Ru": [2.39]}, "widening_over_the_clean_boundary_A": 0.22, "grains'_slide_from_the_start_A": 0.07, "largest_change_in_a_distance_under_3.5_A_from_the_start_A": 0.41, "guest's_Bader_charge_e": -0.95}, "notes_on_the_results": {"doubts": ["The methods differ by more than twofold on what the guest adds, so its size is unsettled.", "In r²SCAN and PBEsol and LAK this cell or the clean one lacks the second, refined self-consistent run, so their difference is less sure."]}}], "the_boundary": {"about": "In r²SCAN, for the clean boundary in the periodic bicrystal. A bond joins unlike atoms within 3.23 Å. An atom is disturbed if its neighbours lie, as a root mean square, over a tenth of the shortest bond from their places in either grain.", "lattice_constants_A": [2.983, 2.983, 2.983], "energy_J_m2": 1.557, "excess_volume_A3_per_A2": 0.43, "repeat's_area_A2": 15.4, "the_boundary's_plane_is": "a mirror", "disturbed_atoms_per_nm2": 32.4, "net_bonds_missing_per_nm2": 13.0, "shortest_distances_A": {"bicrystal": {"Al–Al": 2.92, "Al–Ru": 2.49, "Ru–Ru": 2.32}, "bulk": {"Al–Al": 2.98, "Al–Ru": 2.58, "Ru–Ru": 2.98}}}, "structure_at_6.49_guests_per_nm2": {"guest's_place_among_the_atoms_between_counted_from_0": 10, "repeat_in_the_plane_A": [[4.2186, 0.0, 0.0], [2.1093, 3.6535, 0.0]], "lower_crystal": {"fills_the_heights_below_A": 3.232, "vectors_A": [[-2.1093, 3.6535, 0.0], [-4.2186, 0.0, 0.0], [-2.1093, 1.2178, 1.7223]], "atoms_A": [["Ru", 2.104, 0.009, 6.246], ["Al", 2.104, 0.009, 8.829]]}, "atoms_between_A": [["Al", 2.104, 0.009, 3.654], ["Ru", 2.105, 2.444, 4.523], ["Al", 4.214, 1.227, 5.395], ["Ru", 2.105, 0.009, 6.232], ["Al", 2.106, 2.443, 7.144], ["Ru", 4.213, 1.228, 7.985], ["Al", 2.105, 0.01, 8.74], ["Ru", 2.102, 2.444, 9.901], ["Al", 4.204, 1.246, 10.455], ["Ru", 2.111, 0.006, 11.355], ["F", 4.378, 0.918, 12.38], ["Al", 2.093, 2.533, 12.624], ["Ru", 2.118, 0.06, 13.834], ["Al", 4.201, 1.314, 14.737], ["Ru", 2.089, 2.529, 15.304], ["Al", 2.091, 0.092, 16.451], ["Ru", 4.202, 1.307, 17.211], ["Al", 2.094, 2.524, 18.053], ["Ru", 2.094, 0.089, 18.962], ["Al", 4.203, 1.306, 19.8], ["Ru", 2.095, 2.523, 20.672], ["Al", 2.094, 0.087, 21.54]], "upper_crystal": {"fills_the_heights_above_A": 21.963, "vectors_A": [[2.1093, -3.6535, 0.0], [4.2186, 0.0, 0.0], [2.1093, -1.2178, 1.7223]], "atoms_A": [["Ru", 2.094, 0.087, 18.949], ["Al", 2.094, 0.087, 21.533]]}}, "run_times": ["r²SCAN relaxation between two leads, in our DFT code, 2 runs (37 to 38 atoms): 12 to 122 s each on 16 vCPUs (AMD EPYC, Intel Xeon).", "r²SCAN relaxation of a bicrystal and its third vector, in our DFT code, 2 runs (112 to 113 atoms): 28 to 331 s each on 32 vCPUs (AMD EPYC 9755, Intel Xeon).", "r²SCAN relaxation between two leads, in our DFT code, 2 runs (75 to 149 atoms): 54 to 547 s each on 32 vCPUs (AMD EPYC, AMD EPYC 9755).", "r²SCAN transmission in our DFT code, 2 runs (111 to 221 atoms): 942 to 3,747 s each on 32 vCPUs (AMD EPYC).", "PBEsol transmission in our DFT code, 2 runs (111 to 221 atoms): 3,308 to 4,556 s each on 32 vCPUs (Intel Xeon).", "LAK transmission in our DFT code, 2 runs (111 to 221 atoms): 1,660 to 9,245 s each on 32 vCPUs (AMD EPYC 9755, Intel Xeon).", "r²SCAN transmission in our DFT code, 2 runs (55 to 56 atoms): 213 to 3,209 s each on 16 vCPUs (AMD EPYC 9755, Intel Xeon).", "PBEsol transmission in our DFT code, 2 runs (55 to 56 atoms): 91 to 800 s each on 16 vCPUs (AMD EPYC, Intel Xeon).", "LAK transmission in our DFT code, 2 runs (55 to 56 atoms): 338 to 841 s each on 16 vCPUs (AMD EPYC, Intel Xeon).", "r²SCAN relaxation of a bicrystal and its third vector, in our DFT code, 4 runs (28 to 57 atoms): 21 to 116 s each on 16 vCPUs (Intel Xeon, Intel Xeon 6975P-C)."]}